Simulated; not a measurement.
{"material": "amorphous Sc₂O₃", "defect": "interstitial N", "method": "These results are calculated by density functional theory, in the hybrid HSE06 unless a key names another functional. The film is modelled by 6 periodic cells, with no surface, which were chosen from 11 for a low energy and a wide gap. First the learned potential PET-MAD-S 1.6 quenched them from the melt at about 300 K/ps, with springs to keep hot anions from pairing. r²SCAN then aged each by keeping whichever of over 100 local disturbances lowered it, and r²SCAN+rVV10 relaxed it to zero stress. Plain r²SCAN then relaxed its atoms once more. Each site is a random hollow of a cell. The film only relaxes about the defect, and isn't melted or annealed with it, so an impurity that was there during growth may be bonded otherwise. The search can move the defect by a bond or more, and to another place at each charge. Our plane-wave PAW DFT code relaxed each charge at fixed volume and spin, first in r²SCAN (500 eV) from distorted starts and from the neighbouring charges' structures, and then in HSE06 (450 eV) from the best of those, at Γ. Spin–orbit coupling and zero-point motion are left out. Charged cells have Kumagai and Oba's correction, and vertical levels that of Gake et al., both in our own code, with the film's dielectric constants from perturbation theory in r²SCAN, at Γ in one to three of its cells.", "known_error": "In our tests, mostly on vacancies, H and main-group guests in oxides and nitrides, a site's thermodynamic level in HSE06 moved by 0.05 eV in VASP at the same structures (root mean square), by 0.2 in a cell four times as large, and by 0.2 with 60% more starts, which moved a mean of six sites by 0.1. Most hardly moved, and a few by 1 eV or more. Those starts moved HSE06's vertical levels by 0.4 eV, and formation energies in both HSE06 and r²SCAN by 0.2, apart from two sites in Si₃N₄. Where we compared them, HSE06's gaps of such cells lay from about 1.5 eV under measured ones (SiO₂ and AlN) to about 1 over (Nb₂O₅), so whether a level near an edge is in a real film's gap isn't settled.", "check_against_measurements": "In HSE06, eleven vertical levels in amorphous oxides were 0.9 eV from measured absorption, photoemission and detrapping energies (root mean square), which misses our bar of 0.6, though an absorption also has the attraction that these leave out. The error in a change was 1.2 eV, against 2.1 for predicting none. HSE06's thermodynamic levels in two silicate glasses failed against redox potentials in melts: under 80% of pairs were in order, and changes were worse than predicting none. A melt compensates each charge and these cells don't, and the errors follow the defect's charge, by about 1 eV for each unit.", "definitions": "A level is the Fermi level at which two relaxed charges are equal in energy, whatever barrier lies between them. A vertical level keeps the atoms of its first charge, and has no attraction between electron and hole. Each method's edges are its own highest filled and lowest empty levels of the same cell with nothing added. They can be tail states, and they and the film's own traps can lie on the miscoordinated atoms that a fast quench leaves. U is the level at which a charge gains an electron less that at which it loses one. It is given only at sites where every carrier is on or beside the defect, so its mean needn't be the difference of the mean levels. A carrier counts as spread if under about half of it lies in a sphere of 15 atoms' volume. So small a cell can't hold a shallow, hydrogen-like state. A state with no unpaired electron is spin-restricted. Each method has its own state of each charge, which is the lowest that it found, except that one with a spread carrier has to be 0.7 eV lower to count, and one with a carrier trapped elsewhere 0.5 eV. Charges that weren't tried can be lower, as the film itself can trap further carriers. A bond is any contact within 0.45 Å of the covalent radii's sum that no third atom bridges at over 80°. Formation energies have the Fermi level at the method's own valence edge, and exchange atoms with N₂ molecules. They leave out what the glass itself gained, where undoing the defect shows a gain. An atom's spin or share is that in its Voronoi cell.", "charges_tried": ["+1", "0", "−1", "−2", "−3"], "site": "1 of 6", "caution": "Some of these results are doubtful; see the notes after them.", "place_angstrom": [6.58, 5.12, 3.3], "the_host_cells_atoms_by_number_of_bonds_in_r2scan": {"O": {"3": 4, "4": 51, "5": 8}, "Sc": {"5": 5, "6": 28, "7": 9}}, "structure_before_relaxing_made_from_the_r2scan_host": {"lattice_angstrom": [[10.587, -0.174, -0.213], [-0.176, 10.63, -0.289], [-0.214, -0.291, 10.99]], "positions_angstrom": {"O1": [7.48, 3.01, 3.2], "O2": [3.32, 0.96, 7.5], "O3": [-0.55, 3.0, 2.89], "O4": [5.88, 6.0, 7.72], "O5": [9.11, 4.94, 4.16], "O6": [10.63, 7.21, -0.68], "O7": [1.96, 3.74, 3.18], "O8": [6.01, 0.62, 4.4], "O9": [0.87, 6.06, 4.44], "O10": [5.99, 0.37, 7.21], "O11": [0.23, 1.88, 7.98], "O12": [7.01, 1.21, 1.12], "O13": [8.42, 7.66, 8.18], "O14": [2.43, 4.16, 0.59], "O15": [3.97, 6.04, 3.98], "O16": [9.09, 2.67, 5.72], "O17": [1.48, 0.94, 2.59], "O18": [4.4, 0.67, 1.98], "O19": [3.49, 9.2, 10.51], "O20": [4.55, 3.31, 3.71], "O21": [0.5, -0.66, 5.64], "O22": [2.6, 6.56, 9.96], "O23": [5.33, 4.01, 9.64], "O24": [2.89, 8.97, 2.22], "O25": [9.31, 7.38, 5.75], "O26": [5.19, 6.77, 10.14], "O27": [-0.22, 4.79, 1.1], "O28": [3.44, 3.02, 5.84], "O29": [7.9, 5.2, 9.62], "O30": [2.44, 8.06, 5.37], "O31": [6.29, 8.31, 6.71], "O32": [7.9, 6.44, 2.11], "O33": [9.21, 9.9, 1.28], "O34": [9.3, -0.58, 9.27], "O35": [10.46, 4.31, 9.16], "O36": [2.51, 6.45, 1.64], "O37": [7.63, 8.29, 3.86], "O38": [5.74, 8.94, 1.67], "O39": [5.2, 6.13, 1.6], "O40": [1.0, 9.9, 7.99], "O41": [2.87, 3.74, 8.76], "O42": [10.04, 1.95, 0.08], "O43": [3.47, 8.77, 7.67], "O44": [2.17, 1.66, -0.06], "O45": [3.41, 0.31, 4.92], "O46": [8.41, 10.31, 6.4], "O47": [7.67, 4.02, 0.64], "O48": [0.85, 4.42, 6.59], "O49": [7.68, 2.36, 9.05], "O50": [4.76, 1.13, 10.14], "O51": [6.19, 9.74, 9.3], "O52": [3.43, 5.86, 6.79], "O53": [4.94, 3.3, 1.1], "O54": [5.1, 8.5, 4.46], "O55": [0.17, 8.19, 3.0], "O56": [0.59, 7.31, 7.88], "O57": [0.76, 9.56, 10.6], "O58": [7.57, 7.7, 10.86], "O59": [9.23, 0.4, 3.84], "O60": [1.06, 2.11, 5.28], "O61": [6.05, 3.31, 6.33], "O62": [6.46, 5.66, 4.92], "O63": [8.41, 4.9, 7.05], "Sc64": [0.43, 0.69, 9.72], "Sc65": [6.79, 9.69, 5.19], "Sc66": [2.12, 2.69, 7.25], "Sc67": [1.84, 8.38, 9.21], "Sc68": [9.62, 8.96, -0.51], "Sc69": [0.35, 4.0, 4.53], "Sc70": [4.34, 7.64, 6.19], "Sc71": [6.87, 6.0, 0.25], "Sc72": [2.42, 10.6, 0.84], "Sc73": [9.07, 3.46, 10.37], "Sc74": [7.63, 3.8, 5.05], "Sc75": [2.07, 7.37, 3.38], "Sc76": [7.68, 0.33, 8.44], "Sc77": [1.48, 6.38, 6.34], "Sc78": [4.59, -0.18, 8.61], "Sc79": [3.7, 4.7, 2.22], "Sc80": [9.48, 6.92, 3.88], "Sc81": [7.75, 8.57, 1.82], "Sc82": [3.38, 2.72, 10.42], "Sc83": [9.91, 3.48, 7.35], "Sc84": [4.92, 1.54, 5.99], "Sc85": [3.99, 7.6, 0.64], "Sc86": [2.63, 2.05, 4.07], "Sc87": [4.37, 9.93, 3.23], "Sc88": [5.88, 6.88, 3.39], "Sc89": [9.96, 0.89, 5.66], "Sc90": [6.76, 4.19, 8.17], "Sc91": [5.75, 2.14, 2.66], "Sc92": [8.86, 1.32, 2.06], "Sc93": [9.84, 8.84, 7.05], "Sc94": [1.0, 2.92, 1.47], "Sc95": [9.56, 6.1, 8.72], "Sc96": [1.3, 5.83, 0.1], "Sc97": [4.56, 4.62, 5.35], "Sc98": [8.75, 4.43, 2.25], "Sc99": [5.46, 10.43, 0.2], "Sc100": [2.15, 9.95, 6.21], "Sc101": [6.19, 2.47, 10.73], "Sc102": [4.03, 5.48, 8.83], "Sc103": [7.51, 6.69, 6.39], "Sc104": [6.52, 7.75, 8.96], "Sc105": [0.09, 10.14, 3.21], "N106": [6.58, 5.12, 3.3]}}, "gap_in_hse06_ev": 5.59, "gap_in_r2scan_ev": 4.3, "levels": [{"charges": "+1/0", "above_valence_edge_in_hse06_ev": 1.89, "below_conduction_edge_in_hse06_ev": 3.7, "above_valence_edge_in_r2scan_ev": 1.03}, {"charges": "0/−1", "above_valence_edge_in_hse06_ev": 2.39, "below_conduction_edge_in_hse06_ev": 3.2, "above_valence_edge_in_r2scan_ev": 1.64}, {"charges": "−1/−2", "above_valence_edge_in_hse06_ev": 4.68, "below_conduction_edge_in_hse06_ev": 0.91, "above_valence_edge_in_r2scan_ev": 3.69}, {"charges": "−2/−3", "above_valence_edge_in_hse06_ev": 3.1, "below_conduction_edge_in_hse06_ev": 2.49, "above_valence_edge_in_r2scan_ev": 2.44}, {"charges": "−1/−3", "above_valence_edge_in_hse06_ev": 3.89, "below_conduction_edge_in_hse06_ev": 1.7, "above_valence_edge_in_r2scan_ev": 3.07}], "vertical_levels": [{"from_charge": "0", "to_charge": "+1", "above_valence_edge_in_hse06_ev": 0.25, "below_conduction_edge_in_hse06_ev": 5.34}, {"from_charge": "0", "to_charge": "−1", "above_valence_edge_in_hse06_ev": 3.67, "below_conduction_edge_in_hse06_ev": 1.92}, {"from_charge": "−1", "to_charge": "0", "above_valence_edge_in_hse06_ev": 1.06, "below_conduction_edge_in_hse06_ev": 4.53}, {"from_charge": "−2", "to_charge": "−1", "above_valence_edge_in_hse06_ev": 1.63, "below_conduction_edge_in_hse06_ev": 3.96}, {"from_charge": "−2", "to_charge": "−3", "above_valence_edge_in_hse06_ev": 5.07, "below_conduction_edge_in_hse06_ev": 0.52}, {"from_charge": "−3", "to_charge": "−2", "above_valence_edge_in_hse06_ev": 1.64, "below_conduction_edge_in_hse06_ev": 3.95}], "u_by_charge_in_hse06_ev": {"0": 0.49, "−1": 2.29, "−2": -1.58}, "gained_by_the_glass_itself_in_hse06_ev": 0.02, "states_in_hse06": [{"charge": "+1", "unpaired_electrons": 0, "carriers": "on or beside the defect", "lowest_of_the_charges_tried_at_fermi_levels": "below 1.89 eV", "correction_included_in_hse06_ev": 0.15, "bonds_of_the_added_N": "O at 1.40, O at 1.43, Sc at 2.12, Sc at 2.25, Sc at 2.77 Å", "new_bonds_between_anions": ["O32–N106 at 1.40 Å", "O58–N106 at 1.43 Å"], "other_minima": [{"uncorrected_energy_over_this_in_hse06_ev": 0.14, "unpaired_electrons": 2}], "unpaired_electrons_tried_in_either_method": [0, 2], "starts": {"HSE06": 3, "r²SCAN": 31}, "largest_force_ev_per_angstrom": 0.029, "relaxed_positions_of_atoms_that_moved_over_0.15_angstrom": {"O4": [5.56, 5.91, 7.53], "O6": [10.5, 7.18, -0.57], "O13": [8.35, 7.66, 7.93], "O24": [3.09, 8.93, 2.18], "O25": [9.67, 7.25, 5.72], "O27": [-0.16, 4.61, 1.05], "O29": [7.48, 5.66, 9.46], "O32": [8.8, 6.53, 1.95], "O33": [9.34, 10.14, 1.45], "O34": [9.37, -0.7, 9.41], "O35": [10.24, 4.38, 9.09], "O37": [7.63, 8.02, 4.14], "O38": [5.93, 9.22, 1.89], "O39": [5.05, 6.21, 1.63], "O42": [10.24, 1.93, -0.16], "O46": [8.42, 10.24, 6.54], "O47": [7.74, 4.07, 0.49], "O51": [6.24, 9.57, 9.35], "O52": [3.19, 5.87, 6.79], "O53": [5.04, 3.46, 1.02], "O55": [0.36, 8.41, 3.11], "O58": [7.77, 7.75, 11.41], "O59": [8.98, 0.15, 4.06], "O63": [8.3, 4.93, 6.94], "Sc65": [6.73, 9.74, 5.37], "Sc68": [9.78, 9.04, -0.22], "Sc71": [6.36, 5.66, 0.09], "Sc73": [9.15, 3.27, 10.31], "Sc75": [2.19, 7.46, 3.42], "Sc76": [7.73, 0.18, 8.58], "Sc77": [1.27, 6.44, 6.32], "Sc80": [9.77, 6.88, 3.8], "Sc81": [7.85, 8.92, 2.27], "Sc88": [5.77, 6.98, 3.41], "Sc89": [9.91, 0.89, 5.83], "Sc90": [6.65, 4.29, 8.06], "Sc91": [5.66, 2.3, 2.55], "Sc92": [8.63, 1.34, 2.47], "Sc95": [9.4, 6.2, 8.81], "Sc98": [8.85, 4.38, 2.14], "Sc102": [3.82, 5.47, 8.75], "Sc103": [7.67, 6.8, 6.06], "Sc104": [6.46, 7.49, 8.74], "Sc105": [0.14, 10.32, 3.34], "N106": [7.63, 7.02, 1.35]}}, {"charge": "0", "unpaired_electrons": 1, "carriers": "on or beside the defect", "lowest_of_the_charges_tried_at_fermi_levels": "above 1.89 eV and below 2.39 eV", "bonds_of_the_added_N": "O at 1.33, Sc at 2.25, Sc at 2.27, Sc at 2.30, Sc at 2.36 Å", "new_bonds_between_anions": ["O32–N106 at 1.33 Å"], "atoms_with_most_spin": [{"atom": "N106", "spin": 0.63}, {"atom": "O32", "spin": 0.27, "from_the_added_atom_angstrom": 1.3, "bonds": "N at 1.33, Sc at 2.19, Sc at 2.22, Sc at 2.24 Å"}], "unpaired_electrons_tried_in_either_method": [1, 3], "starts": {"HSE06": 1, "r²SCAN": 35}, "largest_force_ev_per_angstrom": 0.045, "relaxed_positions_of_atoms_that_moved_over_0.15_angstrom": {"O29": [7.75, 5.23, 9.69], "O32": [8.81, 6.63, 1.95], "O33": [9.21, 9.96, 1.46], "O39": [5.0, 6.12, 1.65], "O42": [10.2, 1.98, -0.18], "O47": [7.72, 3.8, 0.59], "O53": [5.07, 3.44, 1.01], "O55": [0.32, 8.32, 3.16], "O58": [7.6, 7.99, 10.82], "O59": [9.09, 0.34, 4.08], "Sc68": [9.68, 9.07, -0.36], "Sc71": [6.34, 5.43, 0.22], "Sc79": [3.54, 4.74, 2.27], "Sc80": [9.66, 6.94, 3.94], "Sc89": [9.98, 0.92, 5.81], "Sc91": [5.67, 2.23, 2.57], "Sc92": [8.61, 1.32, 2.45], "Sc95": [9.43, 6.14, 8.87], "Sc101": [6.28, 2.25, 10.64], "Sc104": [6.56, 7.65, 9.12], "N106": [7.52, 6.31, 1.93]}}, {"charge": "−1", "unpaired_electrons": 0, "carriers": "on or beside the defect", "lowest_of_the_charges_tried_at_fermi_levels": "above 2.39 eV and below 3.89 eV", "correction_included_in_hse06_ev": 0.01, "bonds_of_the_added_N": "O at 1.46, Sc at 2.12, Sc at 2.19, Sc at 2.19, Sc at 2.22 Å", "new_bonds_between_anions": ["O32–N106 at 1.46 Å"], "unpaired_electrons_tried_in_either_method": [0, 2], "starts": {"HSE06": 1, "r²SCAN": 36}, "largest_force_ev_per_angstrom": 0.031, "relaxed_positions_of_atoms_that_moved_over_0.15_angstrom": {"O32": [8.85, 6.67, 2.0], "O33": [9.21, 9.94, 1.44], "O39": [5.0, 6.11, 1.6], "O42": [10.19, 2.0, -0.16], "O47": [7.72, 3.84, 0.61], "O55": [0.36, 8.33, 3.17], "O58": [7.6, 7.94, 10.77], "O59": [9.13, 0.38, 4.05], "Sc68": [9.66, 9.07, -0.37], "Sc71": [6.52, 5.65, 0.2], "Sc80": [9.67, 6.94, 3.92], "Sc92": [8.63, 1.36, 2.42], "N106": [7.44, 6.29, 1.99]}}, {"charge": "−2", "unpaired_electrons": 1, "carriers": "on or beside the defect", "correction_included_in_hse06_ev": 0.18, "bonds_of_the_added_N": "Sc at 2.04, Sc at 2.09, Sc at 2.14, Sc at 2.17 Å", "atoms_with_most_spin": [{"atom": "N106", "spin": 0.61}, {"atom": "O32", "spin": 0.28, "from_the_added_atom_angstrom": 2.2, "bonds": "Sc at 2.00, Sc at 2.06, Sc at 2.10 Å"}], "other_minima": [{"uncorrected_energy_over_this_in_hse06_ev": 0.34, "unpaired_electrons": 1}], "unpaired_electrons_tried_in_either_method": [1], "starts": {"HSE06": 2, "r²SCAN": 33}, "largest_force_ev_per_angstrom": 0.018, "relaxed_positions_of_atoms_that_moved_over_0.15_angstrom": {"O1": [7.39, 2.91, 3.28], "O6": [10.74, 7.36, -0.76], "O20": [4.42, 3.34, 3.62], "O21": [0.48, -0.56, 5.82], "O27": [-0.18, 4.7, 0.99], "O32": [9.27, 6.76, 1.94], "O33": [9.22, 9.93, 1.49], "O36": [2.3, 6.49, 1.67], "O39": [4.83, 6.13, 1.61], "O42": [10.21, 1.99, -0.18], "O47": [7.75, 3.79, 0.6], "O53": [5.08, 3.48, 0.99], "O55": [0.47, 8.47, 3.33], "O58": [7.68, 7.94, 10.73], "O59": [9.09, 0.39, 4.1], "Sc65": [6.91, 9.64, 5.07], "Sc67": [1.68, 8.31, 9.29], "Sc68": [9.68, 9.13, -0.33], "Sc71": [6.31, 5.44, 0.29], "Sc75": [2.18, 7.46, 3.45], "Sc79": [3.48, 4.76, 2.28], "Sc80": [9.73, 6.97, 3.88], "Sc81": [7.8, 8.2, 1.75], "Sc89": [9.96, 0.95, 5.84], "Sc91": [5.66, 2.28, 2.53], "Sc92": [8.58, 1.39, 2.47], "Sc95": [9.42, 6.17, 8.85], "Sc98": [8.78, 4.72, 2.08], "Sc101": [6.3, 2.28, 10.62], "Sc104": [6.57, 7.65, 9.11], "Sc105": [0.02, 10.31, 3.3], "N106": [7.19, 6.14, 2.0]}}, {"charge": "−3", "unpaired_electrons": 0, "lowest_of_the_charges_tried_at_fermi_levels": "above 3.89 eV", "correction_included_in_hse06_ev": 0.54, "bonds_of_the_added_N": "Sc at 1.96, Sc at 2.01, Sc at 2.02, Sc at 2.04 Å", "other_minima": [{"uncorrected_energy_over_this_in_hse06_ev": 0.46, "unpaired_electrons": 0}], "unpaired_electrons_tried_in_either_method": [0], "starts": {"HSE06": 2, "r²SCAN": 14}, "largest_force_ev_per_angstrom": 0.012, "relaxed_positions_of_atoms_that_moved_over_0.15_angstrom": {"O1": [7.33, 2.8, 3.39], "O3": [-0.65, 2.85, 2.86], "O6": [10.77, 7.41, -0.8], "O7": [1.81, 3.65, 3.19], "O8": [6.08, 0.4, 4.57], "O10": [5.93, 0.5, 7.52], "O13": [8.28, 7.66, 7.99], "O15": [3.76, 5.81, 4.06], "O16": [9.2, 2.8, 5.67], "O20": [4.38, 3.26, 3.61], "O21": [0.47, -0.55, 5.91], "O24": [2.99, 9.01, 2.07], "O25": [8.99, 7.82, 5.48], "O26": [5.12, 6.63, 10.22], "O28": [3.49, 2.88, 5.86], "O30": [2.35, 7.99, 5.61], "O31": [6.22, 8.4, 6.24], "O32": [9.49, 6.89, 2.03], "O33": [9.29, 10.02, 1.57], "O35": [10.38, 4.46, 9.12], "O36": [2.18, 6.52, 1.76], "O37": [7.14, 8.31, 3.6], "O38": [5.62, 8.86, 1.48], "O39": [4.64, 6.13, 1.61], "O42": [10.21, 2.03, -0.22], "O46": [8.44, 10.41, 6.59], "O47": [7.72, 3.82, 0.62], "O51": [6.15, 9.6, 9.34], "O53": [5.06, 3.52, 0.96], "O54": [4.43, 8.19, 4.18], "O55": [0.67, 8.56, 3.47], "O56": [0.41, 7.24, 7.77], "O58": [7.8, 7.88, 10.75], "O59": [9.02, 0.28, 4.23], "Sc65": [7.28, 9.69, 4.97], "Sc67": [1.62, 8.3, 9.32], "Sc68": [9.73, 9.17, -0.21], "Sc71": [6.15, 5.39, 0.42], "Sc75": [2.41, 7.54, 3.53], "Sc76": [7.65, 0.22, 8.55], "Sc78": [4.51, -0.25, 8.76], "Sc79": [3.34, 4.76, 2.33], "Sc80": [9.96, 6.98, 3.91], "Sc81": [7.81, 7.96, 1.75], "Sc84": [4.99, 1.4, 6.06], "Sc87": [4.54, 9.87, 3.2], "Sc88": [5.7, 6.74, 3.33], "Sc89": [10.0, 0.97, 5.91], "Sc91": [5.65, 2.33, 2.47], "Sc92": [8.55, 1.33, 2.54], "Sc95": [9.4, 6.22, 8.82], "Sc98": [8.76, 4.94, 2.07], "Sc101": [6.31, 2.33, 10.59], "Sc103": [7.43, 6.81, 6.29], "Sc104": [6.61, 7.56, 9.23], "Sc105": [0.07, 10.35, 3.36], "N106": [7.1, 6.08, 1.99]}}], "notes_on_the_results": {"caution": ["This cell began to crystallise in the search, at one charge or more, by the strength of its Bragg reflections. So its levels and bonds needn't be an amorphous film's, and its searched states are given no formation energy."]}}